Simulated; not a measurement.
{"formula": "BaGe2S5", "space_group": "Fd-3m", "property": "effective masses", "method": {"name": "r²SCAN+rVV10 without spin–orbit coupling or phonons, as the bare bands' conductivity masses, averaged over each edge's carriers at 300 K", "program": "The DFT code and BoltzTraP2 26.3.1", "known_error": "In our tests against HSE06 with spin–orbit coupling, r²SCAN's mean masses were 8% off for the electrons of 12 semiconductors and 13% off for the holes of nine, which were mostly too light."}, "notes": ["The distance to the next band is the least at one k-point, among the states within 0.1 eV of the edge.", "The remaining notes are on the crystal's structure and ground state.", "The gap in r²SCAN+rVV10 is typically 20 to 30% too narrow, by our tests."], "structure": {"origin_choice": 2, "cell": {"a": 14.936}, "sites": [["Ba", "16c", 0, 0, 0], ["Ge", "32e", 0.2913, 0.2913, 0.2913], ["S", "32e", 0.2083, 0.2083, 0.2083], ["S", "48f", 0.4501, 0.125, 0.125]], "relaxed_in": "r²SCAN+rVV10", "starting_structure": "a measured one from the Crystallography Open Database"}, "values": {"electron_mass_mₑ": 1.2, "electron_density_of_states_mass_mₑ": 3.7, "effective_density_of_conduction_states_at_300_K_per_cm3": 1.7e+20, "conduction_bottom_at": "L", "distance_to_the_next_conduction_band_eV": 0.0, "hole_mass_mₑ": 1.1, "hole_density_of_states_mass_mₑ": 3.3, "effective_density_of_valence_states_at_300_K_per_cm3": 1.5e+20, "valence_top_at": "L", "distance_to_the_next_valence_band_eV": 0.0}, "ground_state": {"method": "r²SCAN+rVV10", "program": "dft", "energy_above_hull_meV_per_atom": 0, "magnetic_order": "none"}, "run_times": {"this_property": ["r²SCAN+rVV10 single point with band energies, 6 runs (32 atoms, 16 k-points): from 9 s (bands at 8 k-points) to 2.9 min (bands at 320 k-points) on 16 vCPUs, summing to 7.3 min.", "r²SCAN+rVV10 single point with band energies (32 atoms, 16 k-points, bands at 1 k-point): 8 s on 4 vCPUs (AMD EPYC).", "BoltzTraP2, band interpolation and Boltzmann transport (32 atoms, 14 bands, 179 irreducible k-points): 4 s on 4 vCPUs (AMD EPYC).", "Together these used 2.0 vCPU-hours."]}}